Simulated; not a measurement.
{"formula": "Dy2O3", "space_group": "P-3m1", "property": "Seebeck coefficient against doping and temperature", "of": {"carriers": "holes"}, "method": {"name": "Boltzmann equation at a constant relaxation time, on r²SCAN's bands with spin–orbit coupling", "program": "VASP 6.6.1 and BoltzTraP2 26.3.1"}, "notes": ["The bands are VASP's, with its own PAW files, since our DFT code can't give spin–orbit coupling with the PAW files that we made to hold 4f in the core. So their gap without the coupling can differ from the ground state's.", "BoltzTraP2 interpolated the bands from 148 k-points that symmetry leaves distinct, and misses further points near the edges by about 1 meV.", "Each mass is that of one parabolic band with as many holes and the same conductivity or Seebeck coefficient.", "The values without an axis are for grains of all orientations side by side.", "While one sign of carrier conducts, the coefficient depends on how the relaxation time changes with energy, and not on its length. The second set of values has scattering in proportion to the density of states, which in doped crystals missed measurements by more, nearly always falling short, and sometimes had the wrong sign.", "Doping only moves the Fermi level in the static crystal's bands, which is crude at 10²¹ per cm³. Phonon drag and polarons are left out, and whether the crystal can be so doped or so heated isn't calculated.", "The remaining notes are on the crystal's structure and ground state.", "Dy is calculated as trivalent, with its 4f electrons held in the core, so their moment and levels are left out. Its PAW file is pslibrary's, regenerated with an added f projector that was set by agreement with VASP.", "The gap in r²SCAN is usually too narrow, but the 4f levels that are left out, above all Pr's and Tb's, can really lie inside a wide gap, and make the real one narrower still."], "caution": "Some of these results are doubtful; see the notes after them.", "structure": {"cell": {"a": 3.656, "c": 5.808}, "sites": [["Dy", "2d", "1/3", "2/3", 0.2491], ["O", "1a", 0, 0, 0], ["O", "2d", "1/3", "2/3", 0.6459]], "relaxed_in": "r²SCAN", "starting_structure": "a calculated one from the Open Quantum Materials Database"}, "values": {"net_doping_per_cm3": [1e+18, 1e+19, 1e+20, 1e+21], "seebeck_coefficient_microvolt_per_K": {"300 K": [524, 330, 166, 96], "600 K": [697, 500, 314, 175], "900 K": [803, 606, 411, 238]}, "seebeck_coefficient_with_scattering_by_density_of_states_microvolt_per_K": {"300 K": [440, 246, 77, 0], "600 K": [561, 364, 175, 37], "900 K": [651, 453, 258, 92]}, "seebeck_coefficient_by_axis_microvolt_per_K": {"a": {"300 K": [537, 343, 184, 112], "600 K": [722, 525, 338, 187], "900 K": [816, 618, 422, 241]}, "c": {"300 K": [514, 319, 150, 71], "600 K": [667, 470, 284, 156], "900 K": [786, 588, 395, 232]}}, "conductivity_over_relaxation_time_1e18_per_ohm_m_s": {"300 K": [0.024, 0.23, 2.1, 15], "600 K": [0.016, 0.16, 1.6, 13], "900 K": [0.012, 0.12, 1.2, 11]}, "conductivity_over_relaxation_time_by_axis_1e18_per_ohm_m_s": {"a": {"300 K": [0.016, 0.16, 1.5, 13], "600 K": [0.013, 0.13, 1.3, 12], "900 K": [0.011, 0.11, 1.1, 9.9]}, "c": {"300 K": [0.039, 0.38, 3.3, 17], "600 K": [0.023, 0.22, 2.1, 14], "900 K": [0.015, 0.15, 1.4, 12]}}, "fermi_level_below_the_valence_band_top_eV": {"300 K": [-0.09, -0.03, 0.05, 0.17], "600 K": [-0.26, -0.14, -0.02, 0.13], "900 K": [-0.48, -0.3, -0.12, 0.07]}, "conductivity_mass_in_electron_masses": {"300 K": [1.2, 1.2, 1.3, 1.9], "600 K": [1.7, 1.7, 1.8, 2.2], "900 K": [2.3, 2.3, 2.4, 2.7]}, "seebeck_mass_in_electron_masses": {"300 K": [1.3, 1.3, 1.5, 3.4], "600 K": [2.4, 2.4, 2.6, 3.9], "900 K": [3.7, 3.7, 3.8, 4.4]}, "highest_power_factor_over_relaxation_time_1e10_W_per_m_K2_s": {"300 K": 13, "600 K": 38, "900 K": 60}, "doping_at_that_power_factor_per_cm3": {"300 K": 1e+21, "600 K": 1e+21, "900 K": 1e+21}, "seebeck_coefficient_at_that_power_factor_microvolt_per_K": {"300 K": 96, "600 K": 175, "900 K": 238}, "with_a_coefficient_of_at_least_100_microvolt_per_K": {"highest_power_factor_over_relaxation_time_1e10_W_per_m_K2_s": {"300 K": 13}, "doping_at_that_power_factor_per_cm3": {"300 K": 8e+20}, "seebeck_coefficient_at_that_power_factor_microvolt_per_K": {"300 K": 101}}, "gap_of_these_bands_eV": 4.71}, "ground_state": {"method": "r²SCAN", "program": "our DFT code", "energy_above_hull_meV_per_atom": 44, "magnetic_order_without_4f_moments": "none"}, "notes_on_the_results": {"notes": ["The bands have a gap of 4.71 eV, against a gap of 4.73 eV without spin–orbit coupling. The 4f electrons of Dy are held in the core. That leaves out their moments, which would scatter the carriers, and their levels, which may lie in the gap and trap them.", "Within 0.3 eV of their top, the valence bands have maxima at Γ (one valley).", "The highest power factor is sought among the dopings of 10¹⁷ to 10²¹ per cm³ that give the coefficient the carriers' own sign, and leave the Fermi level within 0.5 eV of the gap. At 300, 600 and 900 K it is still rising at one of those limits. At 300 K its coefficient is under 100 μV/K in size, so the carriers' own conduction of heat would leave a poor thermoelectric.", "The remaining notes are on the crystal's structure and ground state.", "The crystal lies 44 meV per atom above another structure of this formula, one from the Materials Project in space group Ia-3."], "on_the_method": {"known_error": "In our only tests with gaps over 1 eV in r²SCAN, on three oxides and TiCoSb, whose gaps reach 2.2 eV, it fell short of all 14 measured coefficients, typically by a third."}}, "run_times": {"this_property": ["VASP, r²SCAN single point, 2 runs (5 atoms): 16 s (100 k-points, light settings) and 35 s (320 k-points) on 4 vCPUs (Intel Xeon).", "VASP, r²SCAN single point with band energies (5 atoms, 196 k-points, bands at 142 k-points): 75 s on 4 vCPUs (Intel Xeon).", "VASP, r²SCAN+SOC single point with band energies, 2 runs (5 atoms, 196 k-points): 3.1 min (bands at 108 k-points) and 3.8 min (bands at 80 k-points) on 16 vCPUs.", "BoltzTraP2, band interpolation and Boltzmann transport (5 atoms, 7 bands, 148 irreducible k-points): 8 s on 4 vCPUs (Intel Xeon).", "BoltzTraP2, band interpolation and search for valleys (5 atoms, 7 bands, 148 irreducible k-points): 3 s on 4 vCPUs (Intel Xeon).", "Together these used 2.0 vCPU-hours."]}}